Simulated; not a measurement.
{"step": "MoOCl4* + H* → MoOCl3* + HCl*", "face": "Mo(110)", "about": "Part of a network of reactions for the thermal atomic layer deposition of Mo on itself. The slab was cut from the crystal at rev-vdW-DF2's lattice (a = 3.149 Å), and is 6.7 Å thick, with its lowest 50% of atoms held. In rev-vdW-DF2's tests of this slab with Cl, CO and an adatom, a finer k-mesh than the energies' moved an energy of adsorption by up to 0.03 eV (1.5%), a wider cell (where the site was the same) by 0.02 eV (0.8%), and more held layers by 0.02 eV (0.9%), where the percentages are of those energies' mean size. ", "method": "Plane-wave PAW DFT in our DFT code. rev-vdW-DF2 made the structures and vibrations, from starts that learned potentials proposed, and r²SCAN+rVV10, optB88-vdW and RPBE are single points on those structures. optB88-vdW is close kin to rev-vdW-DF2, so their agreement shows little, and RPBE has no dispersion, so it binds large fragments too weakly. A star marks what is adsorbed. Each fragment is alone in its cell on a clean face, where a film that grows is crowded and rough. Energies are electronic, with no zero-point energy unless they say so. The slab is Mo64, with its lowest 32 atoms held, in a cell of 1.12 nm² by 25 Å, with a dipole correction. Its k-mesh is 2×2 shifted for structures and 3×3 for energies, which are extrapolated from a Gaussian smearing of 0.2 eV. Each energy had a search for lower electronic states. rev-vdW-DF2's also tested for a magnet, and the other methods have spin only where it found one. Reactants and products are each at their lowest found, and apart, from runs that aren't among those timed here. For a metal complex that any cycle doses, a whole silane, H2, O2, O3 and N2O, that is only among the forms in which it lands from the gas.", "search": "The learned potential PET-MAD began 36 scans and 80 guesses with the bonds half made, and refined the lowest.", "known_errors": ["Against 9 binding energies of H, O and small molecules on Ru, Rh and Ir, derived from measurements, the mean absolute error was 0.33 eV (29% of the mean size) in rev-vdW-DF2, 0.49 (43%) in r²SCAN+rVV10, 0.33 (29%) in optB88-vdW and 0.29 (25%) in RPBE. In rev-vdW-DF2, all of them were too strong. RPBE's error is mostly that of NH₃ and two alkanes, which it binds too weakly or not at all. In rev-vdW-DF2, 7 differences between them of over 0.2 eV (0.61 on average) were 25% off, and 100% had the right sign. So rev-vdW-DF2 missed our pass mark (0.2 eV and 25%, with differences under 50% off and 85% right in sign). Trends between faces are barely tested. No measured case had a halogen, a precursor or a large ligand, or was on Mo or a compound.", "In all 26 whole reactions that were checked against tabulated enthalpies (of metal halides, carbonyls and RuO₄), all four methods put the way from the gaseous precursor to the film too far uphill, by a mean 1.6 to 1.9 eV a molecule (47% to 57% of the mean size). Their spread doesn't show this error, and how it's shared among the steps is unknown.", "A random 162 steps were searched again on PET-MAD alone, about three times as hard and from another seed. In rev-vdW-DF2 its top was over 0.1 eV lower (about 14% of a typical barrier) in 24, and that much higher in 11. Only 10 of the lower ones were converged saddles that lead to the products, and those were at most 0.5 eV lower.", "As a test of the program alone, VASP made r²SCAN+rVV10 single points on the same structures for 1099 steps of smaller fragments without spin. Its barriers differed from our DFT code's by a mean 0.004 eV (0.6% of their mean size), and by at most 0.03."], "outcome": "Its barrier is unknown, which doesn't show that the step is slow. The search with the potential found no path from these reactants to these products.", "reaction_energy_eV": {"rev-vdW-DF2": 1.43, "r²SCAN+rVV10": 1.57, "optB88-vdW": 1.4, "RPBE": 1.38, "range": "0.19 eV, 13% of their mean size (0.17 eV without RPBE)", "signs": "agree"}, "run_times": ["a search for a fragment's poses with the learned potential PET-MAD (70 atoms): 375 s on 16 vCPUs (AMD EPYC).", "a search for a step's saddles with the learned potential PET-MAD (71 atoms): 626 s on 16 vCPUs (AMD EPYC)."]}